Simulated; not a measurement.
{"formula": "HgS", "space_group": "P3_221", "property": "self-trapping of a carrier as a small polaron", "of": {"carrier": "hole"}, "method": {"name": "r²SCAN+rVV10 supercell at one k-point, searched from several distortions in PBEsol, with the carrier's self-interaction avoided by taking its energy from an orbital of the distorted, neutral cell and its forces from a run with a twentieth of it", "program": "VASP 6.6.1, with our DFT code for the permittivities", "known_error": "In 34 cases in oxides and halides, of which only three were free holes, it agreed with measurement on whether a carrier traps itself."}, "notes": ["The values leave out spin–orbit coupling.", "The remaining notes are on the crystal's structure and ground state.", "The gap in r²SCAN+rVV10 is typically 20 to 30% too narrow, by our tests."], "values": {"trapping_energy_eV": 0.0}, "structure": {"cell": {"a": 4.161, "c": 9.534}, "sites": [["Hg", "3a", 0.2768, 0, "2/3"], ["S", "3b", 0.5076, 0, "1/6"]], "relaxed_in": "r²SCAN+rVV10", "starting_structure": "a measured one from the Crystallography Open Database"}, "ground_state": {"method": "r²SCAN+rVV10", "program": "our DFT code", "energy_above_hull_meV_per_atom": 0, "magnetic_order": "none"}, "notes_on_the_results": {"notes": ["The supercell has 54 atoms, and its images lie 12.0 Å apart. In that cell, at one mean-value k-point, away from Γ, VASP relaxed four starting distortions with PBEsol, in which none bound the hole, and then the likeliest of them with r²SCAN+rVV10. In r²SCAN+rVV10, at that k-point, the undistorted cell's highest filled orbital is 77% on S and 23% on Hg, counting only what lies within spheres about the atoms.", "No self-trapped hole was found. From the likeliest starting structure it spread too far to count as localised in both functionals, even when the forces that it exerts on the atoms were artificially increased. So the trapping energy is given as 0. A large polaron, wider than the cell, isn't ruled out.", "A starting distortion around a single atom was calculated for S and Hg. The valence-band top is mixed with Hg's 5d levels, which r²SCAN+rVV10 puts too high. That favours a free hole, so a hole that would trap itself may have been missed."]}, "run_times": {"this_property": ["Our DFT code, r²SCAN single point, 2 runs (6 atoms): 6 s (72 k-points) and 11 s (300 k-points) on 4 vCPUs (AMD EPYC).", "Our DFT code, r²SCAN single point with band energies, 3 runs (6 atoms, 72 k-points): from 6 s (bands at 12 k-points) to 11 s (bands at 69 k-points) on 4 vCPUs (AMD EPYC), summing to 24 s.", "Our DFT code, r²SCAN DFPT Γ-point phonons, permittivity and Born charges with their ground state (6 atoms, 144 k-points, further k-points of its own for the field's response): 19 s on 16 vCPUs (AMD EPYC)."]}}